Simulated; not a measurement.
{"formula": "SrCuScSeS2", "space_group": "Cmcm", "property": "Seebeck coefficient against doping and temperature", "of": {"carriers": "electrons"}, "method": {"name": "Boltzmann equation at a constant relaxation time, on HSE06's bands with spin–orbit coupling, as our own script fitted them to its levels and r²SCAN's", "program": "The DFT code and BoltzTraP2 26.3.1", "known_error": "In our only tests with gaps over 1 eV in r²SCAN, on three oxides and TiCoSb, whose gaps reach 2.2 eV, it fell short of all 14 measured coefficients, typically by a third. Our checks add no k-points between the lines that a note describes, so a value can occasionally be off by several times what they show, above all where many bands cross near an edge, as in a supercell."}, "notes": ["Each mass is that of one parabolic band with as many electrons and the same conductivity or Seebeck coefficient.", "The values without an axis are for grains of all orientations side by side.", "While one sign of carrier conducts, the coefficient depends on how the relaxation time changes with energy, and not on its length. The second set of values has scattering in proportion to the density of states, which in doped crystals missed measurements by more, nearly always falling short, and sometimes had the wrong sign.", "The highest power factor is sought among the dopings of 10¹⁷ to 10²¹ per cm³ that give the coefficient the carriers' own sign, and leave the Fermi level within 0.5 eV of the gap.", "Doping only moves the Fermi level in the static crystal's bands, which is crude at 10²¹ per cm³. Phonon drag and polarons are left out, and whether the crystal can be so doped or so heated isn't calculated.", "The remaining notes are on the crystal's structure and ground state.", "r²SCAN puts Cu's and Ag's filled d levels too high, so such a compound's gap is typically 0.6 to 1.1 eV too narrow, and can close."], "values": {"net_doping_per_cm3": [1e+18, 1e+19, 1e+20, 1e+21], "seebeck_coefficient_microvolt_per_K": {"300 K": [-468, -273, -107, -32], "600 K": [-562, -366, -181, -61], "900 K": [-621, -424, -233, -88]}, "seebeck_coefficient_with_scattering_by_density_of_states_microvolt_per_K": {"300 K": [-421, -228, -71, -9], "600 K": [-507, -311, -129, -20], "900 K": [-558, -361, -171, -35]}, "seebeck_coefficient_by_axis_microvolt_per_K": {"a": {"300 K": [-470, -275, -109, -38], "600 K": [-568, -371, -187, -71], "900 K": [-630, -433, -244, -99]}, "b": {"300 K": [-467, -272, -104, -8], "600 K": [-554, -356, -169, -24], "900 K": [-599, -402, -208, -41]}, "c": {"300 K": [-463, -269, -102, -26], "600 K": [-555, -358, -173, -47], "900 K": [-610, -412, -222, -72]}}, "conductivity_over_relaxation_time_1e18_per_ohm_m_s": {"300 K": [0.039, 0.39, 3.8, 30], "600 K": [0.037, 0.37, 3.6, 29], "900 K": [0.035, 0.35, 3.4, 28]}, "conductivity_over_relaxation_time_by_axis_1e18_per_ohm_m_s": {"a": {"300 K": [0.07, 0.7, 6.9, 63], "600 K": [0.069, 0.69, 6.8, 63], "900 K": [0.067, 0.67, 6.6, 61]}, "b": {"300 K": [0.024, 0.24, 2.3, 12], "600 K": [0.022, 0.22, 2.1, 11], "900 K": [0.019, 0.19, 1.8, 10]}, "c": {"300 K": [0.023, 0.22, 2.1, 14], "600 K": [0.021, 0.2, 1.9, 14], "900 K": [0.019, 0.18, 1.8, 13]}}, "undoped_seebeck_coefficient_microvolt_per_K": {"900 K": -40}, "undoped_seebeck_coefficient_with_scattering_by_density_of_states_microvolt_per_K": {"900 K": -252}, "undoped_seebeck_coefficient_by_axis_microvolt_per_K": {"a": {"900 K": -152}, "b": {"900 K": -682}, "c": {"900 K": 454}}, "undoped_conductivity_over_relaxation_time_1e18_per_ohm_m_s": {"900 K": 0.00016}, "undoped_conductivity_over_relaxation_time_by_axis_1e18_per_ohm_m_s": {"a": {"900 K": 0.00029}, "b": {"900 K": 5.9e-05}, "c": {"900 K": 0.00014}}, "undoped_carriers_of_each_sign_per_cm3": {"900 K": 2500000000000000.0}, "fermi_level_above_the_conduction_band_bottom_eV": {"300 K": [-0.07, -0.01, 0.09, 0.36], "600 K": [-0.21, -0.09, 0.06, 0.35], "900 K": [-0.36, -0.18, 0.01, 0.33]}, "conductivity_mass_in_electron_masses": {"300 K": [0.72, 0.73, 0.75, 0.94], "600 K": [0.76, 0.76, 0.78, 0.97], "900 K": [0.81, 0.81, 0.83, 1.0]}, "seebeck_mass_in_electron_masses": {"300 K": [0.82, 0.82, 0.84, 1.1], "600 K": [0.85, 0.86, 0.88, 1.0], "900 K": [0.9, 0.9, 0.92, 1.0]}, "highest_power_factor_over_relaxation_time_1e10_W_per_m_K2_s": {"300 K": 4.4, "600 K": 13, "900 K": 24}, "doping_at_that_power_factor_per_cm3": {"300 K": 7e+19, "600 K": 2e+20, "900 K": 4e+20}, "seebeck_coefficient_at_that_power_factor_microvolt_per_K": {"300 K": -130, "600 K": -124, "900 K": -130}, "gap_of_these_bands_eV": 1.68}, "structure": {"cell": {"a": 3.869, "b": 13.177, "c": 10.028}, "sites": [["Sr", "4c", 0, 0.2385, 0.25], ["Cu", "4c", 0, 0.5299, 0.25], ["Sc", "4a", 0, 0, 0], ["Se", "4c", 0, 0.9184, 0.25], ["S", "8f", 0, 0.3725, 0.562]], "relaxed_in": "r²SCAN", "starting_structure": "a calculated one from the Open Quantum Materials Database"}, "ground_state": {"method": "r²SCAN", "program": "dft", "energy_above_hull_meV_per_atom": 24, "magnetic_order": "none"}, "notes_on_the_results": {"notes": ["The bands are r²SCAN's, corrected by a fit to HSE06's own levels at 39 k-points. Near the edges the fit misses a point that is left out of it by about 3 meV, on average.", "The bands have a gap of 1.68 eV, against a gap of 1.04 eV in r²SCAN with spin–orbit coupling.", "Within 0.3 eV of their bottom, the conduction bands have minima at the zone-boundary point k = (0, 1, 0) (one valley). Here k is in the reciprocal axes of the conventional cell. Valleys with a barrier of under 15 meV between them count as one. Where two bands cross, the interpolation can make the crossing look like a valley.", "The sums count the calculated bands' states within 1.2 eV of the band edges, with BoltzTraP2's limit on the Fermi function's argument (fd._FD_XMAX) set to 60. For the second set, our script finds the mean squared velocity at each energy in bins of 0.005 meV, on up to eight randomly shifted k-meshes.", "BoltzTraP2 interpolated the bands from 695 k-points that symmetry leaves distinct, and misses further points near the edges by about 1 meV. The crystal's lattice planes lie up to 10.0 Å apart, so each k-point near a band edge was put on a line of 16 across the zone, at right angles to those planes. As a check, the sums were repeated with lines of half as many, and with a Fourier series that is smoother from one line to the next, each time with other random shifts. That changes the given tables of Seebeck coefficients and conductivities by 2% or less, with a coefficient's size taken as at least 86 μV/K and at most 500.", "The undoped values hang on the gap, and the coefficient above all on the assumption that electrons and holes have the same relaxation time. At 900 K they hold only for a perfect crystal, since a real one's defects can outnumber so few carriers. At 300 and 600 K so few carriers cross the gap that they aren't given."]}, "run_times": {"this_property": ["r²SCAN+SOC single point with band energies, 6 runs (12 atoms, 48 k-points): from 8 s (bands at 9 k-points) to 55 s (bands at 74 k-points) on 16 vCPUs (Intel Xeon), summing to 2.4 min.", "Gaussian-process model of a hybrid's correction to the bands, 3 runs: 1 s each on 4 vCPUs (Intel Xeon), summing to 3 s.", "HSE06+SOC single point with band energies, 2 runs (12 atoms, 20 k-points, light settings): 1.8 min (bands at 12 k-points) and 2.1 min (bands at 18 k-points) on 16 vCPUs (Intel Xeon).", "r²SCAN+SOC single point with band energies, 6 runs (12 atoms, 48 k-points, bands at 90 k-points): 58 to 89 s each on 16 vCPUs (Intel Xeon), summing to 7.3 min.", "BoltzTraP2, band interpolation and Boltzmann transport, 3 runs (12 atoms, 9 bands): from 11 s (370 irreducible k-points) to 13 s (695 irreducible k-points) on 4 vCPUs (AMD EPYC), summing to 37 s.", "BoltzTraP2, band interpolation and search for valleys (12 atoms, 9 bands, 161 irreducible k-points): 4 s on 4 vCPUs (AMD EPYC).", "Together these used 3.7 vCPU-hours."]}}